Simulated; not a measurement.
{"formula": "Mg12Pd6Ga", "space_group": "R-3", "property": "Bader charges", "method": {"name": "r²SCAN, with Bader's analysis of the density", "program": "our DFT code", "known_error": "In our tests on over 100 crystals, our DFT code's and VASP's mean charges of an element differed by 0.01 e in the median, and by about 0.3 e at most, in perchlorates, where our DFT code's match a calculation with all the electrons."}, "notes": ["A Bader charge is not an oxidation state: in a salt it's usually smaller, and in an alloy it also counts how the atoms share the space.", "Our own script averages the atoms' charges, and gives any maximum of the density on a bond between two like atoms of a non-metal or metalloid to those atoms.", "Electrons between the atoms, as in an electride, count as an atom's unless the density has a maximum there."], "structure": {"cell": {"a": 9.796, "c": 12.284}, "sites": [["Mg", "18f", 0.0278, 0.1921, 0.8247], ["Mg", "18f", 0.0536, 0.8353, 0.4105], ["Pd", "18f", 0.0261, 0.4301, 0.7102], ["Ga", "3a", 0, 0, 0]], "relaxed_in": "r²SCAN", "starting_structure": "a calculated one from the Alexandria database"}, "values": {"mean_charges_e": {"Mg": 1.44, "Pd": -2.65, "Ga": -1.34}, "mean_basin_volumes_Å3": {"Mg": 7.6, "Pd": 37.1, "Ga": 27.1}}, "ground_state": {"method": "r²SCAN", "program": "our DFT code", "energy_above_hull_meV_per_atom": 76, "magnetic_order": "none"}, "run_times": {"this_property": ["Our DFT code, r²SCAN single point with Bader charges (19 atoms, 250 k-points): 29 s on 16 vCPUs (Intel Xeon)."]}}